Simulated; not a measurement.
{"series": "CHC* → CH* + C* on Al₃Sc(111)", "what_changes": "the layer that covers the face", "about": "These values are gathered from the members' own records, and the series may have further members that aren't given here. A pair of members is compared in the methods that have both. The methods disagree on it if two put it in opposite orders, each by more than any stated margin, and it's otherwise too close to tell if one is within that margin. Signs are counted likewise. A percentage is null where the mean size is within the margin. Agreement between methods doesn't show that they're right.", "quantities": [{"quantity": "the top above the reactants, in eV", "methods_and_checks": ["Plane-wave PAW DFT. rev-vdW-DF2 made the structures and vibrations, from starts that learned potentials proposed, and r²SCAN+rVV10, optB88-vdW and RPBE are single points on those structures. optB88-vdW is close kin to rev-vdW-DF2, so their agreement shows little. RPBE has no dispersion, so it binds large fragments too weakly, to the slab and to each other. A star marks what is adsorbed. Energies are electronic, with no zero-point energy unless they say so. PET-MAD ran with D3 dispersion. A covered cell keeps its whole layer, and no barrier to getting through that is counted. Against 15 barriers of small molecules on Ru, Rh, Ir and NiAl, derived from measurements (three are those of functionals that match molecular beams, one of them RPBE), the mean absolute error was 0.41 eV (46% of the mean size) in rev-vdW-DF2, 0.50 (55%) in r²SCAN+rVV10, 0.35 (39%) in optB88-vdW and 0.16 (18%) in RPBE. On average rev-vdW-DF2 put the 7 from the gas 0.56 eV (77%) too low, the 5 splittings on the surface 0.29 eV (31%) too low and the 3 recombinations 0.28 eV (22%) too high. In rev-vdW-DF2, 29 differences between them of over 0.2 eV (0.87 on average) were 58% off, and 86% had the right sign. So rev-vdW-DF2 missed our pass mark (0.2 eV and 25%, with differences under 50% off and 85% right in sign). RPBE met it. Trends between faces are barely tested. No measured case had a halogen, a precursor or a large ligand, or was on Mo or a silicide. That check is of clean faces. Among spectators only two values were checked, water's binding among O on Ru and CO's barrier to burning among O on Rh (with 0.44 of a layer, against the measured 0.5), and the mean absolute error was 0.18 eV (20% of the mean size) in rev-vdW-DF2, 0.33 (37%) in r²SCAN+rVV10, 0.18 (21%) in optB88-vdW and 0.27 (30%) in RPBE. These are too few for a pass."], "members": [{"member": "none", "rev-vdW-DF2": 1.13, "r²SCAN+rVV10": 1.29, "optB88-vdW": 1.06, "RPBE": 1.23}, {"member": "Al*, 16 in the cell, or 13.8 a nm²", "note": "Its own record lists doubts.", "rev-vdW-DF2": 0.92, "r²SCAN+rVV10": 0.98, "optB88-vdW": 0.91, "RPBE": 1.0}, {"member": "N*, 16 in the cell, or 13.8 a nm²", "note": "Its own record lists doubts. ", "r²SCAN+rVV10": 3.05, "optB88-vdW": 2.99, "RPBE": 3.14}]}]}